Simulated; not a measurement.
{"series": "Crystals of M(C12H13)(C5H5) (C12H13 is C1=CC(CCc2ccc[cH-]2)=CC1; C5H5 is c1cc[cH-]c1)", "what_changes": "the metal M, or the crystal's form", "about": "These values are gathered from the members' own records, and the series may have further members that aren't given here. A pair of members is compared in the methods that have both. The methods disagree on it if two put it in opposite orders, each by more than any stated margin, and it's otherwise too close to tell if one is within that margin. Signs are counted likewise. A percentage is null where the mean size is within the margin. Agreement between methods doesn't show that they're right.", "quantities": [{"quantity": "the static energy of sublimation, in kJ/mol", "methods_and_checks": ["Plane-wave PAW DFT in VASP 6.6.1, at 520 eV, without spin–orbit coupling. rev-vdW-DF2 relaxed the crystal, with its cell and in its starting symmetry unless a mode at Γ proved clearly unstable, and the free molecule. r²SCAN-D4, r²SCAN+rVV10 and, in all but the dearest crystals, PBE0-D4 are single points on those structures. The compound is taken to stay this crystal and to evaporate whole: melting, other crystal forms, the loss of a ligand and decomposition weren't calculated, so a value doesn't show that it can be sublimed. In a check against measurements, rev-vdW-DF2 met our marks for enthalpies and temperatures, but missed our mark for changes between like compounds. They're mostly halides, carbonyls, cyclopentadienyls and β-diketonates, with no amide or alkoxide. Some vibrations, single points and gases' shapes were redone after its first scores. On 69 measured crystals the enthalpy's mean error was 13% in rev-vdW-DF2, 13% in r²SCAN-D4, 19% in r²SCAN+rVV10 and 11% in PBE0-D4, with biases of +8%, +3%, +17% and +3%. Part of that is the measurements', as two of one compound differ by 13% on average, in the 39 that have several. In rev-vdW-DF2 the change between 92 like pairs was off by 14 kJ/mol (81% of its mean size), with the right sign in 40 of the 53 changes of 10 kJ/mol or more. On 29, the kelvins at which a measured pressure is reached were off by 8%, 12%, 8% and 12%, in that order of methods, and the pressures by a mean 1.0, 1.6, 1.0 and 1.7 powers of ten. For the 16 metal-organics, hypothetical packings included, log10 of the calculated pressure over the measured one averaged +1.2, +1.9, +0.1 and +2.4, and 9 M(acac)3's entropies of sublimation were 12 to 20% too high, which r²SCAN+rVV10's high enthalpies offset. Hypothetical packings were off by 24% in 25 enthalpies and 15% in 6 temperatures, in rev-vdW-DF2. The worst temperature, ZrBr4's, was off by -44%."], "members": [{"member": "Fe(C12H13)(C5H5) in P2_1/c, COD 4111375", "rev-vdW-DF2": 124.5, "r²SCAN-D4": 113.4, "r²SCAN+rVV10": 129.8, "PBE0-D4": 110.9}, {"member": "Ru(C12H13)(C5H5) in P2_1/c, hypothetical, packed as its analogue in COD 4111375", "rev-vdW-DF2": 130.3, "r²SCAN-D4": 121.0, "r²SCAN+rVV10": 138.5, "PBE0-D4": 115.9}], "agreement": {"margin": 2.0, "all methods": {"on_each_member's_sign": {"agree": 2, "disagree": 0}, "on_each_pair's_order": {"agree": 1, "disagree": 0}}, "r²SCAN-D4 against rev-vdW-DF2": {"on_each_member's_sign": {"agree": 2, "disagree": 0}, "on_each_pair's_order": {"agree": 1, "disagree": 0}, "mean_difference": -10.2, "mean_absolute_difference_as_percent_of_the_mean_size": 8.0, "mean_absolute_difference_in_changes_between_members_as_percent_of_their_mean_size": 31.0}, "r²SCAN+rVV10 against rev-vdW-DF2": {"on_each_member's_sign": {"agree": 2, "disagree": 0}, "on_each_pair's_order": {"agree": 1, "disagree": 0}, "mean_difference": 6.75, "mean_absolute_difference_as_percent_of_the_mean_size": 5.3, "mean_absolute_difference_in_changes_between_members_as_percent_of_their_mean_size": 50.0}, "PBE0-D4 against rev-vdW-DF2": {"on_each_member's_sign": {"agree": 2, "disagree": 0}, "on_each_pair's_order": {"agree": 1, "disagree": 0}, "mean_difference": -14.0, "mean_absolute_difference_as_percent_of_the_mean_size": 11.0, "mean_absolute_difference_in_changes_between_members_as_percent_of_their_mean_size": 13.8}}}]}